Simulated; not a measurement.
{"fragment": "CHCO", "formula": "C2HO", "face": "Mo(110)", "about": "Part of a network of reactions for the thermal atomic layer deposition of Mo on itself. The slab was cut from the crystal at rev-vdW-DF2's lattice (a = 3.149 Å), and is 6.7 Å thick, with its lowest 50% of atoms held. In rev-vdW-DF2's tests of this slab with Cl, CO and an adatom, a finer k-mesh than the energies' moved an energy of adsorption by up to 0.03 eV (1.5%), a wider cell (where the site was the same) by 0.02 eV (0.8%), and more held layers by 0.02 eV (0.9%), where the percentages are of those energies' mean size. ", "method": "Plane-wave PAW DFT. rev-vdW-DF2 made the structures and vibrations, from starts that learned potentials proposed, and r²SCAN+rVV10, optB88-vdW and RPBE are single points on those structures. optB88-vdW is close kin to rev-vdW-DF2, so their agreement shows little, and RPBE has no dispersion, so it binds large fragments too weakly. A star marks what is adsorbed. Each fragment is alone in its cell on a clean face, where a film that grows is crowded and rough. Energies are electronic, with no zero-point energy unless they say so. The slab is Mo64, with its lowest 32 atoms held, in a cell of 1.12 nm² by 22.5 Å, with a dipole correction. Its k-mesh is 2×2 shifted for structures and 3×3 for energies, which are extrapolated from a Gaussian smearing of 0.2 eV. Each energy had a search for lower electronic states. rev-vdW-DF2's also tested for a magnet, and the other methods have spin only where it found one. Free molecules and solids were relaxed in rev-vdW-DF2 too, in cells and meshes of their own, and each method has one cutoff for them and the slab. Atoms count as bonded within 1.22 times the sum of their covalent radii plus 0.1 Å, and hollows of different stacking aren't told apart. Wavenumbers are with the slab held still, so by the reduced mass the stretch of a bond to one of its atoms is too low, by up to about half where that atom is much the lighter.", "search": "The learned potential PET-MAD relaxed 48 starts, which were made by docking it at random sites. It then tried 32 changes to the lowest. Another learned potential relaxed 96 more starts. DFT relaxed 4 of the proposed structures.", "known_errors": ["Against 9 binding energies of H, O and small molecules on Ru, Rh and Ir, derived from measurements, the mean absolute error was 0.33 eV (29% of the mean size) in rev-vdW-DF2, 0.49 (43%) in r²SCAN+rVV10, 0.33 (29%) in optB88-vdW and 0.29 (25%) in RPBE. In rev-vdW-DF2, all of them were too strong. RPBE's error is mostly that of NH₃ and two alkanes, which it binds too weakly or not at all. In rev-vdW-DF2, 7 differences between them of over 0.2 eV (0.61 on average) were 25% off, and 100% had the right sign. So rev-vdW-DF2 missed our pass mark (0.2 eV and 25%, with differences under 50% off and 85% right in sign). Trends between faces are barely tested. No measured case had a halogen, a precursor or a large ligand, or was on Mo or a compound.", "A random 75 early fragments were searched again, about three times as hard and from another seed. In rev-vdW-DF2 that found a state over 0.1 eV lower (3% of a mean formation energy) in 6 of them, by at most 0.8 eV. The larger ones among them had had about 50 to 65 starts on PET-MAD, where later ones have 112."], "formation_energy_eV": {"reaction": "2 CH4(g) + H2O(g) → CHCO* + 4.5 H2(g)", "rev-vdW-DF2": 1.17, "r²SCAN+rVV10": 1.38, "optB88-vdW": 1.19, "RPBE": 2.09, "range": "0.92 eV, 63% of their mean size (0.21 eV without RPBE)", "signs": "agree"}, "in_rev-vdW-DF2": {"bonded": "C to 3 Mo (×2); O to 1 Mo", "bonds_to_the_slab_Å": {"C1–Mo(s)": [2.18, 2.36, 2.36], "C3–Mo(s)": [2.12, 2.31, 2.31], "O4–Mo(s)": [2.19]}, "own_bonds_Å": {"C1–H2": 1.1, "C1–C3": 1.41, "C3–O4": 1.29}, "bader_charge_e": -1.35, "bader_charges_e": {"C1": -0.57, "H2": 0.07, "C3": 0.18, "O4": -1.03}, "work_function_eV": {"clean": 4.84, "with_it": 4.92}, "d_band_centre_of_the_bonded_atoms_when_clean_eV": -0.21, "largest_move_of_a_slab_atom_Å": 0.16, "wavenumbers_cm-1": "164 245 277 286 315 413 590 759 947 1029 1418 2955", "poses_and_their_eV_above_it_on_the_structures_mesh": [["C to 3 Mo (×2); O to 1 Mo", 0.0], ["C to 3 Mo (×2); O to 1 Mo", 0.27]], "structure_Å": "C1 0.00 0.00 1.61; H2 -0.37 0.26 2.62; C3 1.15 -0.81 1.51; O4 2.02 -1.43 2.25; Mo(s) 1.48 0.92 0.02; Mo(s) -0.38 -1.71 0.02; Mo(s) -1.27 0.89 0.07; Mo(s) 2.46 -1.74 0.12"}, "run_times": ["a search for a fragment's poses with the learned potential PET-MAD (68 atoms): 122 s on 16 vCPUs (AMD EPYC).", "relaxations with a learned potential, and not DFT (68 atoms): 17 s on one shared H100.", "rev-vdW-DF2 relaxation of a slab, 5 runs (64 to 68 atoms): 29 to 126 s each on 16 vCPUs (AMD EPYC, Intel Xeon).", "rev-vdW-DF2 single point on a slab, with a search for lower electronic states, 3 runs (64 to 68 atoms): 19 to 242 s each on 16 vCPUs (AMD EPYC).", "r²SCAN+rVV10 single point on a slab, with a search for lower electronic states, 2 runs (64 to 68 atoms): 123 to 124 s each on 16 vCPUs (AMD EPYC).", "optB88-vdW single point on a slab, with a search for lower electronic states, 2 runs (64 to 68 atoms): 37 to 47 s each on 16 vCPUs (AMD EPYC).", "RPBE single point on a slab, with a search for lower electronic states, 2 runs (64 to 68 atoms): 31 to 32 s each on 16 vCPUs (AMD EPYC).", "rev-vdW-DF2 force constants of an adsorbate by finite differences in the DFT code (68 atoms): 322 s on 16 vCPUs (AMD EPYC)."]}